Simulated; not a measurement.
{"formula": "Nb3WSe8", "space_group": "Cm", "property": "relaxed structure and formation energy", "method": {"name": "r²SCAN+rVV10", "program": "dft", "known_error": "On layered crystals in our tests, it missed measured formation enthalpies by 0.08 eV per atom and volumes by 1.9% on average. Its competing phases and elements may have used any of our builds. Put on one zero, their energies agreed within 0.13 meV per atom in nine of ten, but about one magnetic run in fifty ended in another state."}, "notes": ["A learned potential took the relaxation's first steps, and DFT finished it. No distortion of lower symmetry was looked for, except any that an order of spins or orbitals brings, so the crystal may be unstable against one.", "The values with spin–orbit coupling rest on a further run, with no atom moved and the spins started along c. All the others leave it out.", "The hull is built from a list of measured and predicted phases of these elements, in the same method. Most of those were relaxed by a learned potential and then loosely by DFT, which in a few left the potential's cell as it was.", "In our tests the cohesive energies of 22 transition metals missed by 0.4 eV per atom on average, and a compound carries its elements' errors in proportion.", "The states at the Fermi level are averaged over about 0.1 eV.", "A label such as Nb1 counts that element's sites, in the structure's order.", "The formation energy is relative to bcc Nb, bcc W and trigonal Se.", "Our list of phases has no other structure of this formula, so none was compared.", "The relaxed crystal is itself among the listed phases, one from the Materials Project.", "r²SCAN+rVV10 can give a metal moments that are too large, or that the real one lacks, and can choose the wrong order."], "caution": "Some of these results are doubtful; see the notes after them.", "values": {"formation_energy_eV_per_atom": -0.901, "energy_above_hull_meV_per_atom": 9, "cohesive_energy_eV_per_atom": 5.1, "band_gap_eV": 0.0, "states_at_fermi_level_per_eV_per_atom": 0.2, "unenhanced_sommerfeld_coefficient_mJ_per_K2_per_mol_of_atoms": 0.48, "density_g_per_cm3": 6.93, "volume_Å3_per_atom": 21.85, "magnetic_order": "ferromagnetic", "kind_of_order_is_decided_in_this_method": false, "net_moment_μB_per_formula_unit": 1.0, "formation_energy_with_spin_orbit_eV_per_atom": -0.897, "band_gap_with_spin_orbit_eV": 0.0, "states_at_fermi_level_with_spin_orbit_per_eV_per_atom": 0.23, "dimensions_of_bonding": 2, "is_polar": true, "nearest_neighbours_Å": {"W–Se": 2.53, "Nb–Se": 2.57}, "neighbours": {"Nb1 and Nb2": "6 Se at 2.57 to 2.63 Å, 2 W at 3.30 to 3.42 Å and 4 Nb at 3.42 to 3.52 Å [NbSe₆ trigonal prism]", "Nb3": "6 Se (5 at 2.60 and 1 at 2.61 Å) and 6 Nb (2 at 3.42, 2 at 3.48 and 2 at 3.52 Å) [NbSe₆ trigonal prism]", "W": "6 Se (2 at 2.53 and 4 at 2.56 Å), 4 Nb (2 at 3.30 and 2 at 3.42 Å) and 2 W at 3.42 Å [WSe₆ trigonal prism]", "Se1 and Se8": "2 W at 2.56 Å and 1 Nb at 2.57 to 2.58 Å", "Se2, Se4, Se5 and Se7": "3 Nb at 2.60 to 2.63 Å", "Se3 and Se6": "1 W at 2.53 Å and 2 Nb at 2.58 Å"}, "lowest_mixture_of_other_formulas": [{"formula": "NbSe2", "space_group": "P6_3/mmc", "share_of_atoms": 0.75, "formation_energy_eV_per_atom": -1.009, "structure_is_from": "the Materials Project"}, {"formula": "WSe2", "space_group": "P6_3/mmc", "share_of_atoms": 0.25, "formation_energy_eV_per_atom": -0.614, "structure_is_from": "the Materials Project"}], "energy_above_that_mixture_meV_per_atom": 9}, "structure": {"cell": {"a": 13.05, "b": 3.424, "c": 11.875, "beta": 98.8}, "sites": [["Nb", "2a", 0, 0, 0], ["Nb", "2a", 0.0009, 0, 0.4863], ["Nb", "2a", 0.5, 0, 0.7412], ["W", "2a", 0.5008, 0, 0.2374], ["Se", "2a", 0.1284, 0, 0.3406], ["Se", "2a", 0.129, 0, 0.8498], ["Se", "2a", 0.3694, 0, 0.0566], ["Se", "2a", 0.3716, 0, 0.5511], ["Se", "2a", 0.6301, 0, 0.5953], ["Se", "2a", 0.6313, 0, 0.0999], ["Se", "2a", 0.8713, 0, 0.8064], ["Se", "2a", 0.8738, 0, 0.298]], "relaxed_in": "r²SCAN+rVV10", "before_relaxation": {"source": "a calculated one from the Materials Project", "space_group": "Cm", "cell": {"a": 13.497, "b": 3.448, "c": 11.956, "beta": 98.54}, "sites": [["Nb", "2a", 0, 0, 0], ["Nb", "2a", 0.0008, 0, 0.4862], ["Nb", "2a", 0.5001, 0, 0.7411], ["W", "2a", 0.5005, 0, 0.2362], ["Se", "2a", 0.1234, 0, 0.3385], ["Se", "2a", 0.125, 0, 0.8489], ["Se", "2a", 0.3732, 0, 0.0572], ["Se", "2a", 0.3754, 0, 0.5514], ["Se", "2a", 0.626, 0, 0.5942], ["Se", "2a", 0.6271, 0, 0.0993], ["Se", "2a", 0.8753, 0, 0.8069], ["Se", "2a", 0.878, 0, 0.2978]]}}, "notes_on_the_results": {"notes": ["Through their 6 Se, Nb1 and Nb2 each share edges with 4 Nb and 2 W. Through its 6 Se, Nb3 shares edges with 6 Nb. Through its 6 Se, W shares edges with 4 Nb and 2 W.", "The strongest bonds, judged by their lengths, form layers, and the shortest contact between those is Se–Se at 3.64 Å.", "The magnetic order is undecided, since the lowest states are too close to rank with confidence.", "It has no gap, as the valence and conduction bands overlap, by at least 0.45 eV.", "With spin–orbit coupling it has no gap, as the valence and conduction bands, of both spins together, overlap by at least 0.43 eV. Without it there is none, as they overlap by at least 0.45 eV. The two overlaps come from different k-points, so a change in them needn't all be the coupling's."]}, "run_times": {"relaxation_and_ground_state": ["r²SCAN+rVV10 single point, 9 runs: from 30 s (12 atoms, 180 k-points, light settings) to 6.9 min (24 atoms, 90 k-points, spin-polarised, light settings) on 4 vCPUs, summing to 26 min.", "r²SCAN+rVV10 single point, 2 runs (spin-polarised, light settings): 53 s (24 atoms, 96 k-points) and 2.0 min (48 atoms, 48 k-points) on 16 vCPUs (AMD EPYC).", "r²SCAN+rVV10 single point (24 atoms, 96 k-points, spin-polarised, light settings): 6 s on one H100 GPU.", "r²SCAN+rVV10 relaxation, 5 runs (spin-polarised): from 39 s (12 atoms, 405 k-points, 2 steps) to 3.2 min (24 atoms, 216 k-points, 4 steps) on 16 vCPUs, summing to 8.3 min.", "r²SCAN+rVV10 relaxation, 2 runs (12 atoms, spin-polarised): 7 s (432 k-points, 5 steps) and 8 s (180 k-points, 7 steps) on one H100 GPU.", "r²SCAN+rVV10 single point, 3 runs (spin-polarised, light settings): from 7.2 min (24 atoms, 96 k-points) to 15 min (48 atoms, 48 k-points) on 16 vCPUs, summing to 31 min.", "r²SCAN+rVV10 single point (24 atoms, 96 k-points, spin-polarised, light settings): 2.4 min on one H100 GPU.", "r²SCAN+rVV10 single point with band energies, 4 runs (12 atoms, 432 k-points, spin-polarised): from 54 s (bands at 41 k-points) to 3.3 min (bands at 241 k-points) on 16 vCPUs, summing to 6.5 min.", "r²SCAN+rVV10 single point with band energies (12 atoms, 432 k-points, bands at 15 k-points, spin-polarised): 5 s on one H100 GPU.", "r²SCAN+rVV10 single point with band energies (12 atoms, 432 k-points, bands at 26 k-points, spin-polarised): 23 min on 4 vCPUs (Intel Xeon Platinum 8259CL).", "r²SCAN+rVV10 single point with density of states (12 atoms, 90 k-points, 720-point k-mesh for the density of states, spin-polarised): 5 s on one H100 GPU.", "r²SCAN+rVV10+SOC single point with density of states (12 atoms, 90 k-points, 720-point k-mesh for the density of states): 7.7 min on 16 vCPUs (AMD EPYC 9R45).", "r²SCAN+rVV10+SOC single point with band energies (12 atoms, 90 k-points, bands at 19 k-points): 35 min on 4 vCPUs (Intel Xeon 6975P-C).", "Together these used 21 vCPU-hours and 2.9 min of an H100."]}}